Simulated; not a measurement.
{"formula": "La2IrCu2", "space_group": "C2/m", "property": "plasma frequency and Fermi velocity", "method": {"name": "r²SCAN", "program": "The DFT code and BoltzTraP2 26.3.1", "known_error": "In our tests on 28 metals, its plasma frequencies missed the measured ones by 13% in the median and were mostly too high, most of all in the magnets Fe and FeSn, at 1.7 and 2.6 times the measured."}, "notes": ["BoltzTraP2 interpolated the bands from 2017 irreducible k-points. The sums over the Fermi surface are at 300 K, without spin–orbit coupling. The plasma frequency is Drude's, unscreened. All electrons are taken to have one mean free path λ, which isn't calculated. Correlations that make electrons heavier are left out."], "values": {"plasma_frequency_eV": 2.62, "rms_fermi_velocity_1e5_m_per_s": 2.98, "resistivity_times_mean_free_path_1e-16_ohm_m2": 23.1, "lowest_plasma_frequency_eV": 2.31, "highest_plasma_frequency_eV": 2.93, "resistivity_times_mean_free_path_along_best_axis_1e-16_ohm_m2": 19.0, "resistivity_times_mean_free_path_along_worst_axis_1e-16_ohm_m2": 28.7}, "structure": {"cell": {"a": 10.829, "b": 4.092, "c": 11.612, "beta": 117.08}, "sites": [["La", "4i", 0.0663, 0, 0.363], ["La", "4i", 0.2071, 0, 0.1204], ["Ir", "4i", 0.2697, 0, 0.6928], ["Cu", "4i", 0.3804, 0, 0.418], ["Cu", "4i", 0.4925, 0, 0.1077]], "relaxed_in": "r²SCAN", "starting_structure": "a calculated one from the Alexandria database"}, "ground_state": {"method": "r²SCAN", "program": "dft", "energy_above_hull_meV_per_atom": 49, "magnetic_order": "none"}, "notes_on_the_results": {"notes": ["The plasma frequency is 2.93 eV along b, 2.58 at 5° from c and 2.31 at 5° from the normal to the bc plane, with a root mean square of 2.62. On their own k-mesh, these sums have 0.68 states per eV and atom at the Fermi level.", "The resistivity times λ is 19.0 × 10⁻¹⁶ Ω m² along b, 23.5 at 13° from c and 28.7 at 13° from the normal to the bc plane, with a harmonic mean of 23.1."]}, "run_times": {"this_property": ["r²SCAN single point with band energies, 8 runs (10 atoms, 240 k-points): from 17 s (bands at 111 k-points) to 46 s (bands at 1,009 k-points) on 16 vCPUs (AMD EPYC), summing to 4.0 min.", "BoltzTraP2, band interpolation and Boltzmann transport, 4 runs (10 atoms, 7 bands): from 3 s (111 irreducible k-points) to 21 s (2,017 irreducible k-points) on 4 vCPUs (Intel Xeon), summing to 32 s.", "Together these used 66 vCPU-minutes."]}}